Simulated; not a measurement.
{"formula": "MoPt6Cu", "space_group": "P4/mmm", "property": "plasma frequency and Fermi velocity", "method": {"name": "r²SCAN", "program": "The DFT code and BoltzTraP2 26.3.1", "known_error": "In our tests on 28 metals, its plasma frequencies missed the measured ones by 13% in the median and were mostly too high, most of all in the magnets Fe and FeSn, at 1.7 and 2.6 times the measured."}, "notes": ["BoltzTraP2 interpolated the bands from 1467 irreducible k-points. The sums over the Fermi surface are at 300 K, without spin–orbit coupling. The plasma frequency is Drude's, unscreened. All electrons are taken to have one mean free path λ, which isn't calculated. Correlations that make electrons heavier are left out.", "These are the figures of the magnetic order that is given, and can change much with that order."], "caution": "The crystal's structure or ground state is in some doubt; see the notes after the results.", "values": {"plasma_frequency_eV": 3.6, "rms_fermi_velocity_1e5_m_per_s": 3.13, "resistivity_times_mean_free_path_1e-16_ohm_m2": 13.0, "lowest_plasma_frequency_eV": 2.41, "highest_plasma_frequency_eV": 4.07, "resistivity_times_mean_free_path_along_best_axis_1e-16_ohm_m2": 10.3, "resistivity_times_mean_free_path_along_worst_axis_1e-16_ohm_m2": 27.1}, "structure": {"cell": {"a": 3.919, "c": 7.71}, "sites": [["Mo", "1a", 0, 0, 0], ["Pt", "1c", 0.5, 0.5, 0], ["Pt", "1d", 0.5, 0.5, 0.5], ["Pt", "4i", 0, 0.5, 0.2492], ["Cu", "1b", 0, 0, 0.5]], "relaxed_in": "r²SCAN", "starting_structure": "a calculated one from the Open Quantum Materials Database"}, "ground_state": {"method": "r²SCAN", "program": "dft", "energy_above_hull_meV_per_atom": 19, "magnetic_order": "antiferromagnetic", "kind_of_order_is_decided_in_this_method": false}, "notes_on_the_results": {"notes": ["The plasma frequency is 4.07 eV in the ab plane and 2.41 along c, with a root mean square of 3.60. On their own k-mesh, these sums have 0.75 states per eV and atom at the Fermi level.", "The resistivity times λ is 10.3 × 10⁻¹⁶ Ω m² in the ab plane and 27.1 along c, with a harmonic mean of 13.0.", "The remaining notes are on the crystal's structure and ground state.", "The crystal lies 19 meV per atom above another structure of this formula, one built by analogy with a form of UPt₆Cu, in space group P4/mmm too but with its atoms arranged differently.", "The magnetic order is undecided, since the lowest states are too close to rank with confidence. DFT often gives a metal weak moments that the real one lacks, so this one's may not be real."]}, "run_times": {"this_property": ["r²SCAN single point with band energies, 14 runs (16 atoms, 392 k-points, spin-polarised): from 35 s (bands at 44 k-points) to 92 s (bands at 293 k-points) on 16 vCPUs (AMD EPYC), summing to 17 min.", "BoltzTraP2, band interpolation and Boltzmann transport, 5 runs (16 atoms): from 4 s (32 bands, 44 irreducible k-points) to 24 s (32 bands, 1,467 irreducible k-points) on 4 vCPUs (Intel Xeon), summing to 48 s.", "Together these used 4.5 vCPU-hours."]}}